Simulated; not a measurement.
{"formula": "Mg6Ge2Si", "space_group": "Immm", "property": "large polarons", "method": {"name": "r²SCAN, by Fröhlich's model and Feynman's solution of it, from the band masses, the Born charges and the vibrations at Γ", "program": "dft", "known_error": "In our tests on six simple semiconductors and halides, the electrons' coupling lay within 20% of the value that follows from measurements in five (listed by Devreese, arXiv:cond-mat/0004497) and was half of it in CuCl (whose measured phonon we took from memory), and holes, edges of d or f bands and compounds of Pb, Bi or Po weren't tested."}, "notes": ["Masses are in electron masses, at the polar phonons' energy from each band edge, and α is the Fröhlich coupling. The model leaves out short-range forces, which can trap a carrier whatever its α.", "Here k is in the reciprocal vectors of the cell that is given."], "caution": "Some of these results are doubtful; see the notes after them.", "structure": {"cell": {"a": 4.495, "b": 6.357, "c": 13.485}, "sites": [["Mg", "4g", 0, 0.2509, 0], ["Mg", "8l", 0, 0.2495, 0.3338], ["Ge", "4i", 0, 0, 0.1667], ["Si", "2c", 0.5, 0.5, 0]], "relaxed_in": "r²SCAN", "starting_structure": "a calculated one from the Materials Project"}, "values": {"electron_frohlich_coupling": null, "electron_polaron_binding_meV": null, "electron_polaron_mass_m_e": null, "hole_frohlich_coupling": 0.354, "hole_polaron_binding_meV": 13, "hole_polaron_mass_m_e": 0.41, "mean_longitudinal_polar_phonon_meV": 37}, "ground_state": {"method": "r²SCAN", "program": "dft", "energy_above_hull_meV_per_atom": 0, "magnetic_order": "none"}, "notes_on_the_results": {"notes": ["ε∞ is 12.95 and ε₀ is 19.6, and 1/ε∞ − 1/ε₀, as a mean over directions, is 0.0263. The longitudinal polar modes that screen most lie between 30 and 41 meV.", "Electrons, at the zone-boundary point k = (0.5, 0, 0.5): the conductivity mass is 0.25, and α uses ⟨√m⟩² = 0.27. Summed over the polar modes, α is 0.26, and with a mean phonon of 37 meV the length √(ħ/2mω) is 19.7 Å. The polaron is bound by 9.7 meV, and its mass is 0.27. None of these numbers for the electrons counts as a value, since in r²SCAN another valley at the zone-boundary point k = (0, 0, 1), or a flat stretch of the band, lies within 0.05 eV of their edge, and the model leaves that out.", "Holes, at Γ: the conductivity mass is 0.38, and α uses ⟨√m⟩² = 0.49, over 3 bands. Summed over the polar modes, α is 0.35, and with a mean phonon of 37 meV the length √(ħ/2mω) is 14.6 Å. The polaron is bound by 13.1 meV, and its mass is 0.41. By direction and band, the masses run from about 0.091 to 3.5 or more, so one mass stands for them only roughly.", "With so narrow a calculated gap, ε∞ and a light band's mass can be far off, and the polarons' values with them.", "The remaining notes are on the crystal's structure and ground state.", "In r²SCAN, a gap as narrow as this crystal's is often half the real one, or less."]}, "run_times": {"this_property": ["r²SCAN DFPT Γ-point phonons, permittivity and Born charges with their ground state (9 atoms, 192 k-points, further k-points of its own for the field's response): 40 s on 16 vCPUs (AMD EPYC).", "r²SCAN single point with band energies, 6 runs (9 atoms, 135 k-points): from 10 s (bands at 4 k-points) to 21 s (bands at 105 k-points) on 4 vCPUs (Intel Xeon), summing to 81 s.", "Together these used 16 vCPU-minutes."]}}